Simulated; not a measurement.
{"formula": "La2Ni4Ge3Sb", "space_group": "P-4m2", "property": "electric field gradients and quadrupole couplings", "method": {"name": "r²SCAN", "program": "our DFT code", "known_error": "In our tests on 74 crystals, 83 quadrupole couplings of various elements lay typically 10% from the measured ones, and within 25% four times in five, though small ones can be far off."}, "notes": ["The gradients are for atoms at rest. Vzz is the tensor's principal value of largest size. A coupling is the size of eQVzz/h, for the isotope's tabulated quadrupole moment Q (Stone, IAEA, INDC(NDS)-0833, 2021). A site's number counts its element's sites in the structure's order.", "Spin–orbit coupling is left out, which can move the gradients at and beside Sb. In our tests it moved some heavy elements' by next to nothing, and Bi's in Bi₂Se₃ by over half."], "caution": "Some of these results are doubtful; see the notes after them.", "structure": {"cell": {"a": 4.271, "c": 9.798}, "sites": [["La", "2g", 0, 0.5, 0.2377], ["Ni", "1a", 0, 0, 0], ["Ni", "1b", 0.5, 0.5, 0], ["Ni", "2g", 0, 0.5, 0.6319], ["Ge", "1c", 0.5, 0.5, 0.5], ["Ge", "2g", 0, 0.5, 0.8799], ["Sb", "1d", 0, 0, 0.5]], "relaxed_in": "r²SCAN", "starting_structure": "a calculated one from the Alexandria database"}, "values": {"sites": {"La": {"Vzz_1e21_V_per_m2": 4.59, "asymmetry": 0.3, "isotope": "139La", "quadrupole_coupling_size_MHz": 22.9, "highest_NQR_line_MHz": 4.86}, "Ni1": {"Vzz_1e21_V_per_m2": 0.34, "asymmetry": 0.0, "isotope": "61Ni", "quadrupole_coupling_size_MHz": 1.35, "highest_NQR_line_MHz": 0.673}, "Ni2": {"Vzz_1e21_V_per_m2": null}, "Ni3": {"Vzz_1e21_V_per_m2": -1.48, "asymmetry": 0.39, "isotope": "61Ni", "quadrupole_coupling_size_MHz": 5.8, "highest_NQR_line_MHz": 2.97}, "Ge1": {"Vzz_1e21_V_per_m2": -12.2, "asymmetry": 0.0, "isotope": "73Ge", "quadrupole_coupling_size_MHz": 57.8, "highest_NQR_line_MHz": 9.64}, "Ge2": {"Vzz_1e21_V_per_m2": 0.61, "asymmetry": 0.59, "isotope": "73Ge", "quadrupole_coupling_size_MHz": 2.89, "highest_NQR_line_MHz": 0.468}, "Sb": {"Vzz_1e21_V_per_m2": -20.2, "asymmetry": 0.0, "Vzz_axis": "along c", "isotope": "121Sb", "quadrupole_coupling_size_MHz": 266, "highest_NQR_line_MHz": 79.7}}}, "ground_state": {"method": "r²SCAN", "program": "our DFT code", "energy_above_hull_meV_per_atom": 65, "magnetic_order": "none"}, "notes_on_the_results": {"notes": ["In 10²¹ V/m², Vzz comes out as +0.09 (asymmetry 0.00) at Ni2. That isn't given as a value, since it changes much with the k-points.", "By Löwdin's projections, Sb's p orbital along the axis of Vzz holds 1.29 electrons, and the two across it 1.08 each on average. These counts move charge from anions to cations, so they compare only between sites with like neighbours, and to about 0.03 electron. In our tests such counts followed large changes of a gradient, but not always those of about 10%.", "The gradient at Ni1 and Ni3 is less sure than the known error says. In our repeats of gradients over 0.3 × 10²¹ V/m² that passed our other checks, our DFT code's and VASP's sizes differed by over a quarter at 17 of 48 sites of Ni and 12 of 44 of Ir, against 4% of all others.", "At La, Ni1, Ni3, Ge1 and Ge2, a coarser mesh of k-points may change the gradient by up to a quarter, or by 0.04 × 10²¹ V/m² where it is small."]}, "run_times": {"this_property": ["Our DFT code, r²SCAN single point with electric field gradients (10 atoms, 2,250 k-points): 48 s on 16 vCPUs (AMD EPYC).", "Our DFT code, r²SCAN single point with electric field gradients (10 atoms, 1,024 k-points): 74 s on 4 vCPUs (AMD EPYC).", "Our DFT code, r²SCAN single point (10 atoms, 486 k-points): 39 s on 4 vCPUs (AMD EPYC).", "Together these used 20 vCPU-minutes."]}}